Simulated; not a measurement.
{"formula": "Ce2Ac3UN6", "space_group": "C2/m", "property": "electric field gradients and quadrupole couplings", "method": {"name": "r²SCAN", "program": "dft", "known_error": "In our tests on 74 crystals, none a known magnet or with a U, 83 quadrupole couplings lay typically 10% from the measured ones, but small ones can be far off, and in four salts with nearly degenerate d orbitals Fe's Mössbauer splittings were mostly 1.6 to 3 times too large."}, "notes": ["The gradients are for atoms at rest. Vzz is the tensor's principal value of largest size. A coupling is the size of eQVzz/h, for the isotope's tabulated quadrupole moment Q (Stone, IAEA, INDC(NDS)-0833, 2021). A site's number counts its element's sites in the structure's order.", "Spin–orbit coupling is left out, which can move the gradients at and beside Ce and U. In our tests it moved some heavy elements' by next to nothing, and Bi's in Bi₂Se₃ by over half.", "We haven't compared a gradient at Ac1 and Ac2 with measurement, so the known error doesn't cover it.", "The gradients are those of the magnetic state, whose order, uneven filling of the orbitals or slight distortion can give a site a gradient or an asymmetry that the structure's symmetry forbids. Where it makes a site's atoms differ, the largest is given. An NQR line leaves out the hyperfine field of that order, which would split it.", "The remaining notes are on the crystal's structure and ground state.", "r²SCAN leaves the 4f electron of trivalent Ce at the Fermi level, which can make an insulator a metal. A partly filled 4f shell has several states in r²SCAN, and a calculation can end in one that is up to 0.1 eV per atom above the lowest.", "A partly filled 5f shell has several states in r²SCAN, and a calculation can end in one that is up to 0.1 eV per atom above the lowest, with another gap and another ranking of the magnetic orders. In our tests, r²SCAN's volumes for metals with moments on uranium ran from 4% too small to 7% too large. In our tests against measurement, r²SCAN bound U₂N₃ too strongly, by 0.12 to 0.15 eV per atom, though it had UN's formation energy right.", "DFT can miss strong correlation in the 5f bands of uranium, so the real states at the Fermi level may be quite different.", "r²SCAN can give a metal moments that are too large, or that the real one lacks, and can choose the wrong order."], "caution": "The crystal's structure or ground state is in some doubt; see the notes after the results.", "structure": {"cell": {"a": 6.386, "b": 11.026, "c": 6.469, "beta": 109.14}, "sites": [["Ce", "4g", 0, 0.1664, 0], ["Ac", "2c", 0, 0, 0.5], ["Ac", "4h", 0, 0.3306, 0.5], ["U", "2b", 0, 0.5, 0], ["N", "4i", 0.2646, 0, 0.2137], ["N", "8j", 0.2196, 0.3477, 0.2016]], "relaxed_in": "r²SCAN", "starting_structure": "a calculated one from the Alexandria database"}, "values": {"sites": {"Ce": {"Vzz_1e21_V_per_m2": null}, "Ac1": {"Vzz_1e21_V_per_m2": -44.9, "asymmetry": 0.04}, "Ac2": {"Vzz_1e21_V_per_m2": -36.5, "asymmetry": 0.14}, "U": {"Vzz_1e21_V_per_m2": null}, "N1": {"Vzz_1e21_V_per_m2": 0.24, "asymmetry": 0.52, "Vzz_axis": "at 44° to its shortest bond (to U)", "isotope": "14N", "quadrupole_coupling_size_MHz": 0.117, "highest_NQR_line_MHz": 0.103}, "N2": {"Vzz_1e21_V_per_m2": 0.33, "asymmetry": 0.43, "Vzz_axis": "at 63° to its shortest bond (to U)", "isotope": "14N", "quadrupole_coupling_size_MHz": 0.164, "highest_NQR_line_MHz": 0.14}}}, "ground_state": {"method": "r²SCAN", "program": "dft", "energy_above_hull_meV_per_atom": 5, "magnetic_order": "antiferromagnetic"}, "notes_on_the_results": {"notes": ["In 10²¹ V/m², Vzz comes out as +9.12 (asymmetry 0.20) at Ce and +22.1 (asymmetry 0.37) at U. That isn't given as a value, since the f shell may be partly filled, and this calculation can't be relied on for which of its orbitals are filled.", "By Löwdin's projections, N1's p orbital along the axis of Vzz holds 1.33 electrons, and the two across it 1.34 each on average; N2's p orbital along the axis of Vzz holds 1.33 electrons, and the two across it 1.34 each on average. These counts move charge from anions to cations, so they compare only between sites with like neighbours, and to about 0.03 electron. In our tests an imbalance of under 0.2 electron followed the gradient poorly.", "At Ac1 and Ac2, a coarser mesh of k-points may change the gradient by up to a quarter, or by 0.04 × 10²¹ V/m² where it is small.", "The remaining notes are on the crystal's structure and ground state.", "The ground state's moments on uranium are the spins alone, without the orbital moments that spin–orbit coupling brings. The real moments on uranium, and their order, may be quite different, and in many such metals they vanish."]}, "run_times": {"this_property": ["r²SCAN single point with electric field gradients, 2 runs (24 atoms, spin-polarised): 2.8 min (216 k-points) and 5.2 min (500 k-points) on 16 vCPUs (Intel Xeon).", "r²SCAN single point (24 atoms, 256 k-points, spin-polarised): 3.8 min on 16 vCPUs (Intel Xeon).", "Together these used 3.2 vCPU-hours."]}}